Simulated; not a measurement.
{"formula": "TmAlB4", "space_group": "Pbam", "property": "electric field gradients and quadrupole couplings", "method": {"name": "r²SCAN", "program": "our DFT code", "known_error": "In our tests on 74 crystals, 83 quadrupole couplings of various elements lay typically 10% from the measured ones, and within 25% four times in five, though small ones can be far off."}, "notes": ["The gradients are for atoms at rest. Vzz is the tensor's principal value of largest size. A coupling is the size of eQVzz/h, for the isotope's tabulated quadrupole moment Q (Stone, IAEA, INDC(NDS)-0833, 2021). A site's number counts its element's sites in the structure's order.", "In our tests on five metals of lanthanides with 4f in the core, each relaxed in both codes, our DFT code's and VASP's gradients at atoms other than the lanthanide and Pt differed by up to a quarter, and small ones and their asymmetries by more.", "Any hyperfine field from the 4f moments of Tm is left out.", "The remaining notes are on the crystal's structure and ground state.", "Tm is calculated as trivalent, with its 4f electrons held in the core, so their moment and levels are left out. Its PAW file is pslibrary's, regenerated with an added f projector that was set by agreement with VASP."], "caution": "Some of these results are doubtful; see the notes after them.", "values": {"sites": {"Tm": {"Vzz_1e21_V_per_m2": null}, "Al": {"Vzz_1e21_V_per_m2": 0.78, "asymmetry": 0.05, "Vzz_axis": "along c", "isotope": "27Al", "quadrupole_coupling_size_MHz": 2.75, "highest_NQR_line_MHz": 0.825}, "B1": {"Vzz_1e21_V_per_m2": 1.03, "asymmetry": 0.81, "isotope": "11B", "quadrupole_coupling_size_MHz": 1.01, "highest_NQR_line_MHz": 0.555}, "B2": {"Vzz_1e21_V_per_m2": 1.42, "asymmetry": 0.16, "isotope": "11B", "quadrupole_coupling_size_MHz": 1.4, "highest_NQR_line_MHz": 0.702}, "B3": {"Vzz_1e21_V_per_m2": 1.1, "asymmetry": 0.84, "isotope": "11B", "quadrupole_coupling_size_MHz": 1.08, "highest_NQR_line_MHz": 0.6}, "B4": {"Vzz_1e21_V_per_m2": -0.78, "asymmetry": 0.82, "isotope": "11B", "quadrupole_coupling_size_MHz": 0.765, "highest_NQR_line_MHz": 0.423}}}, "structure": {"cell": {"a": 5.906, "b": 11.448, "c": 3.515}, "sites": [["Tm", "4g", 0.1294, 0.1502, 0], ["Al", "4g", 0.1378, 0.4102, 0], ["B", "4h", 0.0262, 0.693, 0.5], ["B", "4h", 0.1142, 0.5473, 0.5], ["B", "4h", 0.133, 0.9693, 0.5], ["B", "4h", 0.2095, 0.8126, 0.5]], "relaxed_in": "r²SCAN", "starting_structure": "a calculated one from the Materials Project"}, "ground_state": {"method": "r²SCAN", "program": "our DFT code", "energy_above_hull_meV_per_atom": 0, "magnetic_order_without_4f_moments": "none"}, "notes_on_the_results": {"notes": ["In 10²¹ V/m², Vzz comes out as −3.19 (asymmetry 0.77) at Tm. That isn't given as a value, since the 4f electrons are frozen as a round shell, which leaves out their own gradient.", "By Löwdin's projections, Al's p orbital along the axis of Vzz holds 0.46 electrons, and the two across it 0.57 each on average. These counts move charge from anions to cations, so they compare only between sites with like neighbours, and to about 0.03 electron. In our tests an imbalance of under 0.2 electron followed the gradient poorly.", "At B1, B2, B3 and B4, a coarser mesh of k-points may change the gradient by up to a quarter, or by 0.04 × 10²¹ V/m² where it is small.", "Where the asymmetry is near 1, Vzz's sign and axis say little."]}, "run_times": {"this_property": ["Our DFT code, r²SCAN single point with electric field gradients, 2 runs (24 atoms): 8 s (360 k-points) and 12 s (768 k-points) on 16 vCPUs (AMD EPYC).", "Our DFT code, r²SCAN single point (24 atoms, 360 k-points): 15 s on 16 vCPUs (AMD EPYC).", "Together these used 9.3 vCPU-minutes."]}}